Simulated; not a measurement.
{"formula": "Y3Ir8Cu", "space_group": "R3m", "property": "Bader charges", "method": {"name": "r²SCAN, with Bader's analysis of the density", "program": "our DFT code", "known_error": "In our tests on over 100 crystals, our DFT code's and VASP's mean charges of an element differed by 0.01 e in the median, and by about 0.3 e at most, in perchlorates, where our DFT code's match a calculation with all the electrons."}, "notes": ["Sites are numbered by element in the order of the structure's list, and are given only where an element's atoms differ by 0.05 e or more.", "A Bader charge is not an oxidation state: in a salt it's usually smaller, and in an alloy it also counts how the atoms share the space.", "Our own script averages the atoms' charges, and gives any maximum of the density on a bond between two like atoms of a non-metal or metalloid to those atoms.", "Electrons between the atoms, as in an electride, count as an atom's unless the density has a maximum there.", "The values leave out spin–orbit coupling."], "structure": {"cell": {"a": 5.285, "c": 25.843}, "sites": [["Y", "3a", 0, 0, 0], ["Y", "3a", 0, 0, 0.1295], ["Y", "3a", 0, 0, 0.5146], ["Ir", "3a", 0, 0, 0.3164], ["Ir", "3a", 0, 0, 0.817], ["Ir", "9b", 0.1666, 0.8334, 0.4], ["Ir", "9b", 0.1666, 0.8334, 0.9012], ["Cu", "3a", 0, 0, 0.6448]], "relaxed_in": "r²SCAN", "starting_structure": "a calculated one from the Alexandria database"}, "values": {"mean_charges_e": {"Y": 1.78, "Ir": -0.7, "Cu": 0.28}, "charges_of_unlike_sites_e": {"Ir1": -0.59, "Ir2": -0.79, "Ir3": -0.72, "Ir4": -0.7}, "mean_basin_volumes_Å3": {"Y": 13.7, "Ir": 19.2, "Cu": 13.7}}, "ground_state": {"method": "r²SCAN", "program": "our DFT code", "energy_above_hull_meV_per_atom": 75, "magnetic_order": "none"}, "run_times": {"this_property": ["Our DFT code, r²SCAN single point with Bader charges (12 atoms, 500 k-points): 94 s on 4 vCPUs (Intel Xeon)."]}}